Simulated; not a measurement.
{"formula": "CaI2", "space_group": "P-3m1", "property": "relaxed structure and ground state", "method": {"name": "optB86b-vdW", "program": "VASP 6.6.1", "in_general": "The crystal is relaxed with density functional theory in VASP, a plane-wave PAW code, using optB86b-vdW, a nonlocal van der Waals functional, with spin. DFT starts from a learned potential's guess (PET-MAD or PET-OMat) where that lies near the starting structure, and from the starting structure too where the guess goes far. A few collinear magnetic orders are tried wherever a moment survives, and the relaxation keeps the starting symmetry unless such an order lowers it. All this is at 0 K, for perfectly ordered crystals, without zero-point energy, spin–orbit coupling or a Hubbard U. VASP gives the energies, forces and stresses, and our own optimiser moves the atoms and the cell, with the stress corrected for the finite cutoff.", "caveats": ["Spin–orbit coupling, which is left out, may narrow this gap. In our tests on 207 iodides, pooled over methods from PBE and r²SCAN to hybrids and G₀W₀, it took 0.2 eV off the gap in the median, and up to 0.5."]}, "values": {"volume_Å3_per_atom": 39.74, "density_g_per_cm3": 4.09, "formation_energy_eV_per_atom": -1.674, "band_gap_eV": 3.42, "least_direct_gap_eV": 4.17, "magnetic_order": "none"}, "structure": {"cell": {"a": 4.448, "c": 6.958}, "sites": [["Ca", "1a", 0, 0, 0], ["I", "2d", "1/3", "2/3", 0.2558]], "relaxed_in": "optB86b-vdW", "starting_structure": "a calculated one from the Materials Project", "before_relaxation": {"space_group": "P-3m1", "cell": {"a": 4.529, "c": 7.21}, "sites": [["Ca", "1a", 0, 0, 0], ["I", "2d", "1/3", "2/3", 0.2443]]}}, "measured": ["Measured at an unlisted temperature: a = 4.480 Å and c = 6.960 Å (Wyckoff, Crystal Structures, volume 1, 1963; COD 9009097). The relaxed volume is 1.4% smaller. Only the cell is compared, since that entry's coordinates are uncertain."], "notes_on_the_results": {"notes": ["Relaxed CaI₂: space group P-3m1, 3 atoms in the primitive cell, 39.74 Å³ per atom, 4.09 g/cm³", "Neighbours: Ca has 6 I at 3.12 Å [CaI₆ octahedron]. I has 3 Ca at 3.12 Å.", "The strongest bonds, judged by their lengths, form layers, and the shortest contact between those is I–I at 4.26 Å.", "Formation energy: −1.674 eV per atom, from fcc Ca (space group Fm-3m) and solid I₂ (space group Cmce).", "Magnetism: no moments survive from a start with parallel spins.", "Band gap (optB86b-vdW): 3.42 eV, indirect, from Γ to M. The least direct gap is 4.17 eV, at Γ. Spin–orbit coupling, which is left out, may narrow this gap. In our tests on 207 iodides, pooled over methods from PBE and r²SCAN to hybrids and G₀W₀, it took 0.2 eV off the gap in the median, and up to 0.5."]}, "run_times": {"this_calculation": ["VASP, optB86b-vdW single point (3 atoms, 48 k-points, spin-polarised, light settings): 16 s on 16 vCPUs (AMD EPYC).", "The learned potential PET-OMat, finite-difference Hessian to precondition DFT's relaxation, 2 runs (3 atoms): 10 to 11 s each on 4 vCPUs (AMD EPYC).", "VASP, optB86b-vdW relaxation, 2 runs (3 atoms): 66 s (240 k-points, 3 steps) and 73 s (48 k-points, 5 steps) on 16 vCPUs (Intel Xeon).", "VASP, optB86b-vdW single point with band energies (3 atoms, 100 k-points, bands at 101 k-points): 43 s on 16 vCPUs (Intel Xeon).", "Together these used 54 vCPU-minutes."]}}